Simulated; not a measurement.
{"formula": "V5Al", "space_group": "Cmmm", "property": "magnetic ground state among collinear orders", "method": {"name": "r²SCAN", "program": "dft", "known_error": "On metals of V to Ni other than oxides and halides in our tests, it told rightly whether a magnet has a net moment or is an antiferromagnet in 82 of 96, made strong magnets' net moments 14% too large on average, and gave moments to 13 of 22 that have no magnetic order. Its competing phases and elements may have used one too. Put on one zero, their energies agreed within 0.13 meV per atom in nine of ten, but about one magnetic run in fifty ended in another state."}, "notes": ["The moments are spins alone, and a site's is that within a sphere whose radius is about 0.4 of its atom's shortest bond.", "A label such as V1 counts that element's sites, in the structure's order.", "r²SCAN's large moments on V made several metals' volumes over 5% too large in our tests."], "caution": "Some of these results are doubtful; see the notes after them.", "structure": {"cell": {"a": 4.317, "b": 12.662, "c": 3.062}, "sites": [["V", "2a", 0, 0, 0], ["V", "4i", 0, 0.3234, 0], ["V", "4j", 0, 0.1627, 0.5], ["Al", "2c", 0.5, 0, 0.5]], "relaxed_in": "r²SCAN", "starting_structure": "a calculated one from the Open Quantum Materials Database"}, "values": {"magnetic_order": "antiferromagnetic", "kind_of_order_is_decided_in_this_method": true, "net_moment_μB_per_formula_unit": 0.0, "site_moments_μB": {"V1": [1.54, -1.54], "V2": [1.29, -1.29]}, "list_of_orders": [{"order": "the ground state's order (spins opposed in all of the V2–V2 pairs at 2.85 Å and all of the V1–V2 pairs at 3.11 Å)", "energy_meV_per_magnetic_atom": -72}, {"order": "spins opposed in all of the V2–V2 pairs at 2.85 Å and none of the V1–V2 pairs at 3.11 Å (0.3 μB on only 3/5 of the V)", "energy_meV_per_magnetic_atom": -1.1}, {"order": "spins opposed in all of the V1–V3 pairs at 2.57 Å, all of the V2–V2 pairs at 2.85 Å and none of the V1–V2 pairs at 3.11 Å (0.2 to 0.6 μB on V)", "energy_meV_per_magnetic_atom": -0.7}, {"order": "no moments", "energy_meV_per_magnetic_atom": 0}]}, "ground_state": {"method": "r²SCAN", "program": "dft", "energy_above_hull_meV_per_atom": 32}, "notes_on_the_results": {"notes": ["By their coarse meshes of k-points, the list's energies can be several meV off.", "Spins are opposed in all of the V2–V2 pairs at 2.85 Å and in all of the V1–V1 pairs at 3.06 Å. Only some starts reach its moments, and DFT often gives such a metal moments that the real one lacks, so this one's may not be real.", "This is the lowest state found from 16 collinear starts. The list's distances and energies, per magnetic atom, are from rougher runs with fewer k-points, on one structure close to the final one. With the two compared states relaxed and with the full k-points, this state lies 52 meV per magnetic atom below the state without moments. The atoms that count as magnetic here are 3/5 of the V."]}}